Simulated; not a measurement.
{"formula": "Ti2Ru4Ga3", "space_group": "P-3m1", "property": "Mössbauer parameters", "of": {"nucleus": "99Ru"}, "method": {"name": "r²SCAN", "program": "dft", "known_error": "In our tests its isomer shifts missed 11 measured ones by 0.06 mm/s on average, of a range of 1.9."}, "notes": ["The parameters are for atoms at rest. Velocities are for the γ ray of 89.4 keV. The coupling is eQVzz, for the excited level's tabulated quadrupole moment Q of +231 mb (Stone, IAEA, INDC(NDS)-0833, 2021). A site's number counts its element's sites in the structure's order.", "The isomer shift is against Ru metal, from the density at the nucleus by a straight line that is fitted to the measured shifts of 11 sites. Four of those are complex ions, which we calculated in salts of our own choice. We haven't compared this nucleus's calculated couplings with measured ones."], "values": {"sites": {"Ru1": {"isomer_shift_mm_per_s": -0.34, "quadrupole_coupling_mm_per_s": -0.15, "Vzz_1e21_V_per_m2": -1.89, "asymmetry": 0, "Vzz_axis": "along c (along its bonds to Ga and Ru)"}, "Ru2": {"isomer_shift_mm_per_s": -0.38, "quadrupole_coupling_mm_per_s": 0.01, "Vzz_1e21_V_per_m2": 0.179, "asymmetry": 0, "Vzz_axis": "along c (along its bonds to Ga and Ti)"}}, "mean_isomer_shift_mm_per_s": -0.36}, "structure": {"cell": {"a": 4.276, "c": 7.985}, "sites": [["Ti", "2d", "1/3", "2/3", 0.2136], ["Ru", "2c", 0, 0, 0.3361], ["Ru", "2d", "1/3", "2/3", 0.8919], ["Ga", "1a", 0, 0, 0], ["Ga", "2d", "1/3", "2/3", 0.5666]], "relaxed_in": "r²SCAN", "starting_structure": "a calculated one from the Alexandria database"}, "ground_state": {"method": "r²SCAN", "program": "dft", "energy_above_hull_meV_per_atom": 53, "magnetic_order": "none"}, "notes_on_the_results": {"notes": ["By Löwdin's projections, Ru1's d orbitals hold 7.47 electrons, and dxy + dx²−y² − (dxz + dyz)/2 − dz² is +0.09, with z along the axis of Vzz; Ru2's d orbitals hold 7.46 electrons, and dxy + dx²−y² − (dxz + dyz)/2 − dz² is +0.03, with z along the axis of Vzz. These counts move charge from anions to cations, so they compare only between sites with like neighbours, and to about 0.03 electron. A positive imbalance makes Vzz more positive, but uneven p orbitals, which aren't counted, often outweigh it."]}, "run_times": {"this_property": ["r²SCAN single point with electric field gradients, 2 runs (9 atoms): 8 s (1,800 k-points) and 21 s (3,600 k-points) on 16 vCPUs (AMD EPYC).", "r²SCAN single point (9 atoms, 972 k-points): 30 s on 4 vCPUs (AMD EPYC).", "Together these used 9.7 vCPU-minutes."]}}